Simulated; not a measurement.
{"formula": "CuCrVS4", "space_group": "Imma", "property": "band gap", "method": {"name": "HSE06, without phonons or spin–orbit coupling", "program": "dft", "known_error": "In our tests HSE06 left no gap in two magnets that are measured to have one of about 1 eV or more."}, "notes": ["The calculation keeps the crystal's symmetry, so it could miss a gap that needs orbitals or charges to order, or atoms to pair.", "The remaining notes are on the crystal's structure and ground state.", "Without a U, r²SCAN can turn an insulating sulfide or selenide with moments into a metal, as r²SCAN did GaV₄S₈ in our tests, though most such metals had no gap in HSE06 either.", "r²SCAN can give a metal moments that are too large, or that the real one lacks, and can choose the wrong order."], "caution": "Some of these results are doubtful; see the notes after them.", "values": {"band_gap_eV": 0.0}, "structure": {"cell": {"a": 6.824, "b": 7.038, "c": 9.947}, "sites": [["Cu", "4e", 0, 0.25, 0.6269], ["Cr", "4a", 0, 0, 0], ["V", "4c", 0.25, 0.25, 0.25], ["S", "8h", 0, 0.0108, 0.242], ["S", "8i", 0.2375, 0.25, 0.0089]], "relaxed_in": "r²SCAN", "starting_structure": "a calculated one from the Materials Project"}, "ground_state": {"method": "r²SCAN", "program": "dft", "energy_above_hull_meV_per_atom": 4, "band_gap_eV": 0.0, "magnetic_order": "ferromagnetic"}, "notes_on_the_results": {"notes": ["It isn't counted as a half-metal in HSE06: the minority spin has a gap of 0.73 eV, but the Fermi level lies at or beyond its lower edge.", "HSE06's state is the lower of two that were found with the d or f orbitals filled differently, by 13 meV per atom."]}, "run_times": {"this_property": ["HSE06 single point with band energies, 2 runs (14 atoms, 4×4×4 k-mesh, bands at 8 k-points, spin-polarised): 90 to 94 s each on 16 vCPUs.", "PBEsol+U single point, 6 runs (14 atoms, 16 k-points, spin-polarised): 7 to 14 s each on 4 vCPUs (Intel Xeon 6975P-C), summing to 58 s.", "PBEsol+U search for the lowest filling of the orbitals (14 atoms, 16 k-points, spin-polarised, light settings): 2.3 min on 4 vCPUs (AMD EPYC 9R45).", "Together these used 62 vCPU-minutes."]}}